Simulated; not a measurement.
{"formula": "Pt7Sn", "space_group": "Fm-3m", "property": "electric field gradients and quadrupole couplings", "method": {"name": "r²SCAN", "program": "dft", "known_error": "These runs use's own PAW data, which differ from the ground state's."}, "notes": ["The gradients are for atoms at rest. Vzz is the tensor's principal value of largest size. A site's number counts its element's sites in the structure's order.", "Spin–orbit coupling is left out, which can move the gradients at and beside Pt and Sn. In our tests it moved some heavy elements' by next to nothing, and Bi's in Bi₂Se₃ by over half."], "values": {"sites": {"Pt1": {"Vzz_1e21_V_per_m2": 0.0}, "Pt2": {"Vzz_1e21_V_per_m2": 8.0, "asymmetry": 0.03, "Vzz_axis": "along ⟨110⟩ (towards a neighbouring Sn)"}, "Sn": {"Vzz_1e21_V_per_m2": 0.0}}}, "structure": {"cell": {"a": 7.967}, "sites": [["Pt", "4a", 0, 0, 0], ["Pt", "24d", 0, 0.25, 0.25], ["Sn", "4b", 0.5, 0.5, 0.5]], "relaxed_in": "r²SCAN", "starting_structure": "a calculated one, made by putting other elements into a structure from the Materials Project or the Crystallography Open Database and relaxing it with the learned potential PET-OMat"}, "ground_state": {"method": "r²SCAN", "program": "dft", "energy_above_hull_meV_per_atom": 10, "magnetic_order": "none"}, "notes_on_the_results": {"notes": ["By Löwdin's projections in the DFT code, Pt2's d orbitals hold 9.01 electrons, and dxy + dx²−y² − (dxz + dyz)/2 − dz² is −0.03, with z along the axis of Vzz. These counts move charge from anions to cations, so they compare only between sites with like neighbours, and to about 0.03 electron. A positive imbalance makes Vzz more positive, but uneven p orbitals, which aren't counted, often outweigh it.", "The gradient at Pt2 is what is left of large parts that cancel.", "We haven't compared a gradient at Pt2 with measurement, so the known error doesn't cover it."]}, "run_times": {"this_property": ["r²SCAN single point with electric field gradients (8 atoms, 15×15×15 k-mesh): 72 s on 4 vCPUs (Intel Xeon).", "r²SCAN single point with electric field gradients on a coarser k-mesh as a check (8 atoms, 12×12×12 k-mesh): 18 s on 4 vCPUs (Intel Xeon).", "r²SCAN single point (8 atoms, 9×9×9 k-mesh): 10 s on 4 vCPUs (AMD EPYC).", "Together these used 6.7 vCPU-minutes."]}}